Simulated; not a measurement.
{"formula": "Cs2CaSnBr6", "space_group": "Fm-3m", "property": "Mössbauer parameters", "of": {"nucleus": "119Sn"}, "method": {"name": "r²SCAN+rVV10", "program": "dft", "known_error": "In our tests its isomer shifts missed 27 measured ones by 0.12 mm/s on average, and its splittings were typically a quarter off, and too large for tin(II)."}, "notes": ["The parameters are for atoms at rest. Velocities are for the γ ray of 23.87 keV.", "The isomer shift is against CaSnO₃ or SnO₂, from the density at the nucleus by a straight line that is fitted to the measured shifts of 27 sites. How well it ranks similar crystals hasn't been tested.", "The values leave out spin–orbit coupling.", "The remaining notes are on the crystal's structure and ground state.", "The gap of a halide in r²SCAN+rVV10 is typically 25 to 35% too narrow, by our tests."], "structure": {"cell": {"a": 11.473}, "sites": [["Cs", "8c", 0.25, 0.25, 0.25], ["Ca", "4a", 0, 0, 0], ["Sn", "4b", 0.5, 0.5, 0.5], ["Br", "24e", 0.2466, 0, 0]], "relaxed_in": "r²SCAN+rVV10", "starting_structure": "a calculated one from the Alexandria database"}, "values": {"sites": {"Sn": {"isomer_shift_mm_per_s": 4.28, "quadrupole_splitting_mm_per_s": 0}}}, "ground_state": {"method": "r²SCAN+rVV10", "program": "dft", "energy_above_hull_meV_per_atom": 24, "magnetic_order": "none"}, "notes_on_the_results": {"notes": ["By Löwdin's projections, Sn's valence shell holds 1.94 s and 1.44 p electrons. These counts move charge from anions to cations, so they compare only between sites with like neighbours, and to about 0.03 electron. In a few test crystals an s electron was worth about +3.6 mm/s of shift, and a p electron −0.4."]}, "run_times": {"this_property": ["r²SCAN+rVV10 single point with electric field gradients (10 atoms, 5×5×5 k-mesh): 21 s on 4 vCPUs (Intel Xeon).", "r²SCAN+rVV10 single point (10 atoms, 5×5×5 k-mesh): 25 s on 4 vCPUs (Intel Xeon).", "Together these used 3.1 vCPU-minutes."]}}